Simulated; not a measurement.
{"formula": "CaAl4S7", "space_group": "Pmn2_1", "property": "point defect", "of": {"defect": "F on S's site", "site": ["S", "4b", 0.1191, 0.3064, 0.3114]}, "method": {"name": "r²SCAN supercell at one k-point, searched from several starting structures in PBEsol, corrected for its size, and set against HSE06's band edges", "program": "VASP 6.6.1, with our DFT code for the band edges and the permittivity, and pydefect 0.10.1 for the correction"}, "notes": ["The remaining notes are on the crystal's structure and ground state.", "The gap in r²SCAN is typically 20 to 30% too narrow, by our tests."], "caution": "Some of these results are doubtful; see the notes after them.", "values": {"host_band_gap_eV": 4.52, "stable_charges": [1, -1], "transition_levels": [{"charges": "+1/-1", "above_valence_band_eV": 2.92, "below_conduction_band_eV": 1.6}], "formation_energy_with_fermi_level_at_valence_band_top_eV": {"+1": -1.63, "0": 1.99, "-1": 4.21}, "formation_energy_with_fermi_level_in_mid_gap_eV": 0.63, "growth_for_these_energies": {"favours_the_defect": "most", "chemical_potentials_from_elements_at_0_K_eV": {"F": -5.16, "S": -2.07}, "in_equilibrium_with": ["the phases into which the crystal would decompose, in its place", "elemental Al", "solid Al₂S₃ from the Materials Project", "solid AlF₃ from the Materials Project"]}}, "structure": {"cell": {"a": 15.119, "b": 6.263, "c": 6.065}, "sites": [["Ca", "2a", 0, 0.0793, 0], ["Al", "4b", 0.1203, 0.6522, 0.2228], ["Al", "4b", 0.2493, 0.8352, 0.7341], ["S", "2a", 0, 0.812, 0.3603], ["S", "4b", 0.1184, 0.7286, 0.8612], ["S", "4b", 0.1191, 0.3064, 0.3114], ["S", "4b", 0.2448, 0.8176, 0.3543]], "relaxed_in": "r²SCAN", "starting_structure": "a guess, made by putting other elements into another crystal's structure, and relaxing or resizing it with learned potentials"}, "ground_state": {"method": "r²SCAN", "program": "our DFT code", "energy_above_hull_meV_per_atom": 53, "magnetic_order": "none"}, "notes_on_the_results": {"notes": ["Charges from +1 to −1 were calculated, in a supercell of 96 atoms whose images lie 12.5 Å apart. There, at one mean-value k-point, away from Γ, VASP relaxed 13 defect structures with PBEsol, and then, with r²SCAN, the best at each charge that the defect held. A relaxation stops, often at its first step in the second functional, once it is predicted to gain under 4 meV more in the first or 8 meV in the second, and that gain is counted. One that runs out of steps may have up to 50 meV left. The size correction (after Kumagai and Oba) uses a static permittivity of 6.9 to 8.2 by axis. Of three sites it is on the one that is lowest at a charge of +1, by 0.13 and 0.92 eV in PBEsol. Its other charges were started only there, and on another site its levels may differ. Of the four sites that S has, only three were calculated.", "Aligned by the mean electrostatic potential, HSE06's valence-band top lies 0.45 eV below r²SCAN's, and its conduction-band bottom 0.16 eV above r²SCAN's, whose gap is 3.92 eV with the supercell's settings. Unless it is said below, a deep level stays put while those edges move, so its depth changes by that edge's shift.", "The level (+1/−1) takes more than one electron at once (negative U), and there the charge 0 lies 0.70 eV higher.", "At a charge of +1, it has 2 Al at 1.83 Å, where S had 2 Al at 2.23 Å and 1 Ca at 2.97 Å (of which 1 Ca is now 4.47 Å away), and lies 0.9 Å off the site, and one Ca atom has moved 0.9 Å away from the defect's site. At a charge of −1, it has 1 Al at 1.80 Å and 1 Ca at 2.16 Å, where S had 2 Al at 2.23 Å and 1 Ca at 2.97 Å (of which 1 Al is now 3.17 Å away), and lies 1.9 Å off the site, and one Al atom has moved 0.8 Å towards the defect's site.", "These energies put the crystal 53 meV per atom above its competing phases of other formulas, so it is taken as level with them, which narrows the chemical potentials' range or fixes them.", "F₂ is taken as no richer than at 1000 K and 1 bar, and all else is at 0 K. With the Fermi level less than 1.63 eV above the valence-band top, or less than 0.31 eV below the conduction-band bottom, its energy is below zero, so it would form until it had pushed the Fermi level back. No growth is in equilibrium with so unstable a crystal. Its own atoms' chemical potentials are on average 0.05 eV higher than those that are used, and one element's may be many times that, which would shift the formation energies, but not the levels.", "Only the nearest neighbours are listed, so longer bonds may be left out. HSE06 often makes so wide a gap too narrow, by a few tenths of an eV or, in the widest, by over 2 eV, so levels may lie further from one edge or both than is given, and one just inside the true gap may be missed. The edges' error also passes into the formation energies of charged states, and of those with a shallow or localised carrier."], "on_the_method": {"known_error": "Twenty donors' levels were 0.15 eV from measured ones on average, but the seven deeper than 0.1 eV were 0.4 off and the worst 1.4; formation energies were 0.5 eV off for Schottky and Frenkel pairs, nearly all in halides, and a like calculation of neutral oxygen vacancies was 0.8 eV off."}}, "run_times": {"this_property": ["Our DFT code, r²SCAN single point (24 atoms, 18 k-points): 22 s on 4 vCPUs (AMD EPYC).", "Our DFT code, HSE06 single point with band energies (24 atoms, 12 k-points, bands at 5 k-points): 2.7 min on 16 vCPUs (AMD EPYC).", "Our DFT code, r²SCAN single point with band energies (24 atoms, 36 k-points, bands at 4 k-points): 35 s on 4 vCPUs (AMD EPYC).", "Our DFT code, r²SCAN DFPT Γ-point phonons, permittivity and Born charges with their ground state (24 atoms, 18 k-points, further k-points of its own for the field's response): 76 s on 16 vCPUs (AMD EPYC).", "pydefect, finite-size charge corrections, 12 runs: 2 to 3 s each on 4 vCPUs (AMD EPYC), summing to 25 s.", "Its runs, timed or not, include those on the perfect crystal, and any on an element, but not those behind its hull of competing phases."]}}